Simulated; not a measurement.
{"material": "β-In₀.₂₅Ga₁.₇₅O₃/β-Al₀.₇₅Ga₁.₂₅O₃ on β-Ga₂O₃(−201)", "family": "junctions of β-Ga₂O₃'s alloys", "design": {"substrate": "beta-Ga2O3", "face": "-201", "first": "beta-In0.25Ga1.75O3", "second": "beta-Al0.75Ga1.25O3"}, "junction": "β-In₀.₂₅Ga₁.₇₅O₃/β-Al₀.₇₅Ga₁.₂₅O₃ on β-Ga₂O₃(−201)", "structure": "β-gallia", "substrate": "β-Ga₂O₃", "face": "(−201)", "method": {"program": "dft", "version": "0.2.0 for most permittivities and relaxations of superlattices", "settings": "PAW at 520 eV. Each layer is relaxed in r²SCAN as a strained bulk crystal. Its band edges are those of a dielectric-dependent hybrid, which is PBE0 with its share of exact exchange set once to the inverse of the layer's electronic permittivity in r²SCAN. r²SCAN adds the shifts from a finer k-mesh and from spin–orbit coupling. The potentials at the atoms of an r²SCAN superlattice line up the two layers, whose middles are held while the interfaces relax, and the barriers are the mean of its two interfaces'."}, "check_against_measurements": {"summary": "The barrier for electrons was compared with 10 measured junctions of β-(Al,Ga)₂O₃ on β-Ga₂O₃ (Bhuiyan et al., 2020, 2021 and 2023; Wakabayashi et al., 2018), each a valence offset from photoemission plus measured gaps, with up to 52% Al, which was rounded to eighths. Its mean error was 0.07 eV in a value and 0.12 eV in a change between two junctions, but nine of the ten come from one laboratory and are uncertain by 0.15 to 0.2 eV, and four are on (100), which isn't offered here since its calculated value depends by up to 0.2 eV on where the alloy's cell is cut. The barrier for holes, on which the type of alignment rests, failed its check, and the face's effect, alloys with In or more Al, other substrates and the gaps are unchecked.", "properties": {"barrier for electrons": {"bar": "met", "least_change_taken_as_resolved": "0.2 eV"}}, "failed": {"barrier for holes": "an error in a change of 0.133 eV, against a bar of 0.06 and 0.125 for predicting no change"}}, "warnings": "An alloy is one small ordered cell, the interfaces are undoped, and the atoms don't vibrate. Whether a layer could be grown, or would relax its strain, separate or take another structure, is untested.", "definitions": "The barrier for electrons is the second layer's conduction edge less the first's, and that for holes is the first's valence edge less the second's. Of the four methods, the last is the result, and the only one that the check against measurements speaks of. The substrate only sets the lattice in the plane. Strain is positive under tension, against a lattice that in an alloy is interpolated linearly between calculated ones.", "barriers_from_the_first_layer_into_the_second_eV": {"r²SCAN": {"electrons": 0.544, "holes": 0.067}, "HSE06": {"electrons": 0.519, "holes": 0.075}, "dielectric-dependent hybrid": {"electrons": 0.618, "holes": 0.242}, "that hybrid with spin–orbit coupling": {"electrons": 0.618, "holes": 0.243}}, "calculated_alignment": "straddling (type I)", "layers": [{"material": "β-In₀.₂₅Ga₁.₇₅O₃", "is_an_ordered_model_of_an_alloy": true, "strains_along_the_cell_vectors_in_the_plane_percent": [-1.73, -1.52], "principal_strains_in_the_plane_percent": [-1.73, -1.52], "strain_along_the_growth_percent": 1.47, "mean_bonds_A": {"In–O": 2.131, "Ga–O": 1.998, "Ga–O in tetrahedra": 1.841}, "electronic_permittivity_r2scan": 3.8, "share_of_exact_exchange": 0.263, "orbitals_of_the_edges_r2scan": {"valence": {"O 2p": 0.982, "Ga 4p": 0.005, "Ga 3d": 0.007}, "conduction": {"O 2s": 0.312, "O 2p": 0.015, "In 5s": 0.106, "Ga 4s": 0.551, "Ga 4p": 0.015}}, "gap_eV": {"r²SCAN": 2.869, "HSE06": 4.012, "dielectric-dependent hybrid": 4.871, "that hybrid with spin–orbit coupling": 4.871}, "structure_before_relaxing_A": {"symbols": ["O", "O", "O", "O", "O", "O", "O", "O", "O", "O", "O", "O", "In", "Ga", "Ga", "Ga", "Ga", "Ga", "Ga", "Ga"], "cell": [[14.736743, 0.0, 0.0], [0.0, 3.039, 0.0], [3.49554, 0.0, 4.776452]], "positions": [[3.307989, 0.0, 1.03649], [10.67636, 1.5195, 1.03649], [13.0742, 0.0, 1.050819], [5.705828, 1.5195, 1.050819], [8.235743, 0.0, 1.26576], [15.604115, 1.5195, 1.26576], [9.99654, 0.0, 3.510692], [2.628169, 1.5195, 3.510692], [5.158084, 0.0, 3.725632], [12.526455, 1.5195, 3.725632], [14.924294, 0.0, 3.739962], [7.555923, 1.5195, 3.739962], [5.031466, 0.0, 0.028659], [12.399838, 1.5195, 0.028659], [13.200817, 0.0, 4.747793], [5.832445, 1.5195, 4.747793], [14.756219, 0.0, 1.838934], [7.387848, 1.5195, 1.838934], [3.476064, 0.0, 2.937518], [10.844436, 1.5195, 2.937518]]}, "structure_after_relaxing_A": {"symbols": ["O", "O", "O", "O", "O", "O", "O", "O", "O", "O", "O", "O", "In", "Ga", "Ga", "Ga", "Ga", "Ga", "Ga", "Ga"], "cell": [[14.736743, 0.0, 0.0], [0.0, 3.039, 0.0], [3.434852, 0.0, 4.799467]], "positions": [[3.158872, 0.0, 1.077768], [10.693523, 1.5195, 0.992275], [13.031119, 0.0, 1.060572], [5.746108, 1.5195, 1.242337], [8.277822, -0.0, 1.256624], [15.507452, 1.5195, 1.295759], [10.113248, -0.0, 3.423525], [2.555837, 1.5195, 3.535228], [5.003913, 0.0, 3.806864], [12.551411, 1.5195, 3.733213], [14.893311, -0.0, 3.752613], [7.410018, 1.5195, 3.72015], [5.070134, -0.0, 0.001222], [12.417858, 1.5195, -0.011127], [13.17319, 0.0, 4.773015], [5.647355, 1.5195, 4.807818], [14.676385, 0.0, 1.891449], [7.440433, 1.5195, 1.869412], [3.389092, -0.0, 2.931362], [10.958874, 1.5195, 2.834595]]}}, {"material": "β-Al₀.₇₅Ga₁.₂₅O₃", "is_an_ordered_model_of_an_alloy": true, "strains_along_the_cell_vectors_in_the_plane_percent": [1.42, 1.6], "principal_strains_in_the_plane_percent": [1.42, 1.6], "strain_along_the_growth_percent": -1.12, "mean_bonds_A": {"Al–O": 1.952, "Ga–O": 2.003, "Ga–O in tetrahedra": 1.851}, "electronic_permittivity_r2scan": 3.48, "share_of_exact_exchange": 0.288, "orbitals_of_the_edges_r2scan": {"valence": {"O 2p": 0.984, "Ga 3d": 0.01}, "conduction": {"O 2s": 0.306, "O 2p": 0.051, "Al 3s": 0.138, "Ga 4s": 0.497, "Ga 4p": 0.007}}, "gap_eV": {"r²SCAN": 3.48, "HSE06": 4.606, "dielectric-dependent hybrid": 5.731, "that hybrid with spin–orbit coupling": 5.731}, "structure_before_relaxing_A": {"symbols": ["O", "O", "O", "O", "O", "O", "O", "O", "O", "O", "O", "O", "Al", "Al", "Al", "Ga", "Ga", "Ga", "Ga", "Ga"], "cell": [[14.736743, 0.0, 0.0], [0.0, 3.039, 0.0], [3.354943, 0.0, 4.591424]], "positions": [[3.277479, 0.0, 0.996339], [10.645851, 1.5195, 0.996339], [13.043268, 0.0, 1.010113], [5.674897, 1.5195, 1.010113], [8.198485, 0.0, 1.216727], [15.566856, 1.5195, 1.216727], [9.893202, 0.0, 3.374697], [2.52483, 1.5195, 3.374697], [5.048419, 0.0, 3.581311], [12.41679, 1.5195, 3.581311], [14.814208, 0.0, 3.595085], [7.445836, 1.5195, 3.595085], [5.030622, 0.0, 0.027549], [12.398994, 1.5195, 0.027549], [13.061064, 0.0, 4.563876], [5.692693, 1.5195, 4.563876], [14.70209, 0.0, 1.767698], [7.333718, 1.5195, 1.767698], [3.389597, 0.0, 2.823726], [10.757969, 1.5195, 2.823726]]}, "structure_after_relaxing_A": {"symbols": ["O", "O", "O", "O", "O", "O", "O", "O", "O", "O", "O", "O", "Al", "Al", "Al", "Ga", "Ga", "Ga", "Ga", "Ga"], "cell": [[14.736743, 0.0, 0.0], [0.0, 3.039, 0.0], [3.445136, 0.0, 4.581232]], "positions": [[3.366894, 0.0, 0.989491], [10.685802, 1.5195, 0.977762], [13.026165, -0.0, 0.95332], [5.727219, 1.5195, 0.944212], [8.285823, -0.0, 1.168453], [15.57376, 1.5195, 1.206812], [9.942238, 0.0, 3.404323], [2.515341, 1.5195, 3.410379], [5.099283, 0.0, 3.573707], [12.503908, 1.5195, 3.625281], [14.843493, 0.0, 3.618085], [7.559053, 1.5195, 3.590447], [5.052019, 0.0, 0.01432], [12.354915, 1.5195, 0.018298], [13.170861, 0.0, 4.571819], [5.798531, 1.5195, 4.563366], [14.681985, -0.0, 1.752213], [7.394393, 1.5195, 1.723624], [3.406225, 0.0, 2.856964], [10.83089, 1.5195, 2.849446]]}}], "superlattice": {"thicknesses_A": {"β-Al₀.₇₅Ga₁.₂₅O₃": 13.7, "β-In₀.₂₅Ga₁.₇₅O₃": 14.4}, "atoms_held": [1, 4, 7, 10, 13, 16, 19, 22, 25, 28, 31, 34, 37, 40, 43, 46, 49, 52, 55, 58, 61, 64, 67, 70, 73, 76, 79, 82, 85, 88, 91, 94, 97, 100, 103, 106, 109, 112, 115, 118], "structure_before_relaxing_A": {"symbols": ["O", "O", "O", "O", "O", "O", "O", "O", "O", "O", "O", "O", "O", "O", "O", "O", "O", "O", "O", "O", "O", "O", "O", "O", "O", "O", "O", "O", "O", "O", "O", "O", "O", "O", "O", "O", "Al", "Al", "Al", "Al", "Al", "Al", "Al", "Al", "Al", "Ga", "Ga", "Ga", "Ga", "Ga", "Ga", "Ga", "Ga", "Ga", "Ga", "Ga", "Ga", "Ga", "Ga", "Ga", "O", "O", "O", "O", "O", "O", "O", "O", "O", "O", "O", "O", "O", "O", "O", "O", "O", "O", "O", "O", "O", "O", "O", "O", "O", "O", "O", "O", "O", "O", "O", "O", "O", "O", "O", "O", "In", "In", "In", "Ga", "Ga", "Ga", "Ga", "Ga", "Ga", "Ga", "Ga", "Ga", "Ga", "Ga", "Ga", "Ga", "Ga", "Ga", "Ga", "Ga", "Ga", "Ga", "Ga", "Ga"], "cell": [[14.736743, 0.0, 0.0], [0.0, 3.039, 0.0], [5.903221, 0.0, 28.142097]], "positions": [[3.366894, 0.0, 0.989491], [6.81203, 0.0, 5.570723], [10.257166, 0.0, 10.151955], [10.685802, 1.5195, 0.977762], [14.130938, 1.5195, 5.558994], [2.839331, 1.5195, 10.140226], [13.026165, 0.0, 0.95332], [1.734558, 0.0, 5.534552], [5.179694, 0.0, 10.115784], [5.727219, 1.5195, 0.944212], [9.172355, 1.5195, 5.525444], [12.617491, 1.5195, 10.106676], [8.285823, 0.0, 1.168453], [11.730959, 0.0, 5.749685], [15.176095, 0.0, 10.330917], [0.837017, 1.5195, 1.206812], [4.282153, 1.5195, 5.788044], [7.727289, 1.5195, 10.369276], [9.942238, 0.0, 3.404323], [13.387374, 0.0, 7.985555], [16.83251, 0.0, 12.566787], [2.515341, 1.5195, 3.410379], [5.960477, 1.5195, 7.991611], [9.405613, 1.5195, 12.572843], [5.099283, 0.0, 3.573707], [8.544419, 0.0, 8.154939], [11.989555, 0.0, 12.736171], [12.503908, 1.5195, 3.625281], [15.949044, 1.5195, 8.206513], [4.657437, 1.5195, 12.787745], [14.843493, 0.0, 3.618085], [3.551886, 0.0, 8.199317], [6.997022, 0.0, 12.780549], [7.559053, 1.5195, 3.590447], [11.004189, 1.5195, 8.171679], [14.449325, 1.5195, 12.752911], [5.052019, 0.0, 0.01432], [8.497155, 0.0, 4.595552], [11.942291, 0.0, 9.176784], [12.354915, 1.5195, 0.018298], [1.063308, 1.5195, 4.59953], [4.508444, 1.5195, 9.180762], [13.170861, 0.0, 4.571819], [16.615997, 0.0, 9.153051], [5.32439, 0.0, 13.734283], [5.798531, 1.5195, 4.563366], [9.243667, 1.5195, 9.144598], [12.688803, 1.5195, 13.72583], [14.681985, 0.0, 1.752213], [3.390378, 0.0, 6.333445], [6.835514, 0.0, 10.914677], [7.394393, 1.5195, 1.723624], [10.839529, 1.5195, 6.304856], [14.284665, 1.5195, 10.886088], [3.406225, 0.0, 2.856964], [6.851361, 0.0, 7.438196], [10.296497, 0.0, 12.019428], [10.83089, 1.5195, 2.849446], [14.276026, 1.5195, 7.430678], [2.984419, 1.5195, 12.01191], [13.49428, 0.0, 14.821464], [16.929132, 0.0, 19.620931], [5.627241, 0.0, 24.420398], [6.292188, 1.5195, 14.735971], [9.72704, 1.5195, 19.535438], [13.161892, 1.5195, 24.334905], [8.629784, 0.0, 14.804268], [12.064636, 0.0, 19.603735], [15.499488, 0.0, 24.403202], [16.081516, 1.5195, 14.986033], [4.779625, 1.5195, 19.7855], [8.214477, 1.5195, 24.584967], [3.876487, 0.0, 15.00032], [7.311339, 0.0, 19.799787], [10.746191, 0.0, 24.599254], [11.106117, 1.5195, 15.039455], [14.540969, 1.5195, 19.838922], [17.975821, 1.5195, 24.638389], [5.711913, 0.0, 17.167221], [9.146765, 0.0, 21.966688], [12.581617, 0.0, 26.766155], [12.891245, 1.5195, 17.278924], [16.326097, 1.5195, 22.078391], [19.760949, 1.5195, 26.877858], [15.339321, 0.0, 17.55056], [18.774173, 0.0, 22.350027], [7.472282, 0.0, 27.149494], [8.150076, 1.5195, 17.476909], [11.584928, 1.5195, 22.276376], [15.01978, 1.5195, 27.075843], [10.491976, 0.0, 17.496309], [13.926828, 0.0, 22.295776], [17.36168, 0.0, 27.095243], [17.745426, 1.5195, 17.463846], [6.443535, 1.5195, 22.263313], [9.878387, 1.5195, 27.06278], [15.405542, 0.0, 13.744918], [4.103651, 0.0, 18.544385], [7.538503, 0.0, 23.343852], [8.016523, 1.5195, 13.732569], [11.451375, 1.5195, 18.532036], [14.886227, 1.5195, 23.331503], [8.771855, 0.0, 18.516711], [12.206707, 0.0, 23.316178], [15.641559, 0.0, 28.115645], [15.982763, 1.5195, 18.551514], [19.417615, 1.5195, 23.350981], [2.212503, 1.5195, 0.008351], [10.27505, 0.0, 15.635145], [13.709902, 0.0, 20.434612], [17.144754, 0.0, 25.234079], [17.775841, 1.5195, 15.613108], [6.47395, 1.5195, 20.412575], [9.908802, 1.5195, 25.212042], [13.7245, 0.0, 16.675058], [17.159352, 0.0, 21.474525], [5.857461, 0.0, 26.273992], [6.557539, 1.5195, 16.578291], [9.992391, 1.5195, 21.377758], [13.427243, 1.5195, 26.177225]]}, "structure_after_relaxing_A": {"symbols": ["O", "O", "O", "O", "O", "O", "O", "O", "O", "O", "O", "O", "O", "O", "O", "O", "O", "O", "O", "O", "O", "O", "O", "O", "O", "O", "O", "O", "O", "O", "O", "O", "O", "O", "O", "O", "Al", "Al", "Al", "Al", "Al", "Al", "Al", "Al", "Al", "Ga", "Ga", "Ga", "Ga", "Ga", "Ga", "Ga", "Ga", "Ga", "Ga", "Ga", "Ga", "Ga", "Ga", "Ga", "O", "O", "O", "O", "O", "O", "O", "O", "O", "O", "O", "O", "O", "O", "O", "O", "O", "O", "O", "O", "O", "O", "O", "O", "O", "O", "O", "O", "O", "O", "O", "O", "O", "O", "O", "O", "In", "In", "In", "Ga", "Ga", "Ga", "Ga", "Ga", "Ga", "Ga", "Ga", "Ga", "Ga", "Ga", "Ga", "Ga", "Ga", "Ga", "Ga", "Ga", "Ga", "Ga", "Ga", "Ga"], "cell": [[14.736743, 0.0, 0.0], [0.0, 3.039, 0.0], [5.903221, 0.0, 28.142097]], "positions": [[3.355321, -0.0, 0.936912], [6.81203, 0.0, 5.570723], [10.252737, -0.0, 10.138396], [10.724078, 1.5195, 0.94682], [14.130938, 1.5195, 5.558994], [2.850795, 1.5195, 10.09813], [13.047411, -0.0, 0.904547], [1.734558, 0.0, 5.534552], [5.165643, 0.0, 10.131225], [5.714945, 1.5195, 0.895048], [9.172355, 1.5195, 5.525444], [12.590817, 1.5195, 10.0932], [8.232224, -0.0, 1.162634], [11.730959, 0.0, 5.749685], [15.179644, 0.0, 10.350108], [0.84992, 1.5195, 1.191508], [4.282153, 1.5195, 5.788044], [7.720383, 1.5195, 10.370571], [9.936241, -0.0, 3.386302], [13.387374, 0.0, 7.985555], [17.042736, -0.0, 12.485147], [2.518947, 1.5195, 3.399798], [5.960477, 1.5195, 7.991611], [9.443615, 1.5195, 12.550124], [5.088153, -0.0, 3.555145], [8.544419, 0.0, 8.154939], [11.936273, 0.0, 12.806215], [12.494162, 1.5195, 3.619957], [15.949044, 1.5195, 8.206513], [4.743121, 1.5195, 12.830863], [14.839918, -0.0, 3.606497], [3.551886, 0.0, 8.199317], [7.00078, 0.0, 12.789676], [7.548246, 1.5195, 3.588321], [11.004189, 1.5195, 8.171679], [14.279667, 1.5195, 12.710521], [5.045977, -0.0, -0.036896], [8.497155, 0.0, 4.595552], [11.927832, -0.0, 9.154999], [12.385071, 1.5195, -0.04173], [1.063308, 1.5195, 4.59953], [4.506299, 1.5195, 9.152857], [13.167484, -0.0, 4.555819], [16.615997, 0.0, 9.153051], [5.359259, 0.0, 13.794466], [5.788088, 1.5195, 4.548299], [9.243667, 1.5195, 9.144598], [12.571769, 1.5195, 13.821107], [14.692077, -0.0, 1.72544], [3.390378, 0.0, 6.333445], [6.831474, 0.0, 10.928108], [7.356267, 1.5195, 1.719522], [10.839529, 1.5195, 6.304856], [14.252697, 1.5195, 10.85322], [3.394457, -0.0, 2.808655], [6.851361, 0.0, 7.438196], [10.310087, -0.0, 11.998179], [10.827519, 1.5195, 2.820335], [14.276026, 1.5195, 7.430678], [3.1573, 1.5195, 11.933356], [13.502008, 0.0, 14.872347], [16.929132, 0.0, 19.620931], [5.631201, 0.0, 24.433029], [6.263068, 1.5195, 14.774714], [9.72704, 1.5195, 19.535438], [13.146702, 1.5195, 24.384825], [8.616222, 0.0, 14.849901], [12.064636, 0.0, 19.603735], [15.517112, -0.0, 24.384153], [16.111302, 1.5195, 15.002876], [4.779625, 1.5195, 19.7855], [8.249113, 1.5195, 24.595121], [3.940713, 0.0, 15.012091], [7.311339, 0.0, 19.799787], [10.745727, -0.0, 24.584492], [11.095164, 1.5195, 15.058461], [14.540969, 1.5195, 19.838922], [17.984323, 1.5195, 24.640745], [5.729274, 0.0, 17.199059], [9.146765, 0.0, 21.966688], [12.377906, 0.0, 26.860856], [12.892789, 1.5195, 17.293105], [16.326097, 1.5195, 22.078391], [19.715086, 1.5195, 26.899157], [15.35515, 0.0, 17.563311], [18.774173, 0.0, 22.350027], [7.51298, -0.0, 27.084764], [8.169295, 1.5195, 17.480344], [11.584928, 1.5195, 22.276376], [14.92947, 1.5195, 27.045839], [10.499219, 0.0, 17.509598], [13.926828, 0.0, 22.295776], [17.356645, -0.0, 27.091494], [17.758155, 1.5195, 17.459003], [6.443535, 1.5195, 22.263313], [10.028466, 1.5195, 27.102715], [15.396168, 0.0, 13.781557], [4.103651, 0.0, 18.544385], [7.548525, 0.0, 23.365336], [7.990008, 1.5195, 13.795543], [11.451375, 1.5195, 18.532036], [14.884621, 1.5195, 23.357039], [8.775301, 0.0, 18.53359], [12.206707, 0.0, 23.316178], [15.612087, -0.0, 28.063034], [15.995274, 1.5195, 18.565851], [19.417615, 1.5195, 23.350981], [2.322194, 1.5195, -0.09097], [10.268335, 0.0, 15.663905], [13.709902, 0.0, 20.434612], [17.14905, -0.0, 25.224706], [17.815286, 1.5195, 15.607643], [6.47395, 1.5195, 20.412575], [9.944024, 1.5195, 25.240529], [13.736652, 0.0, 16.720615], [17.159352, 0.0, 21.474525], [5.833125, 0.0, 26.296504], [6.565271, 1.5195, 16.611193], [9.992391, 1.5195, 21.377758], [13.256902, 1.5195, 26.263372]]}}, "run_times": ["r²SCAN relaxation of a strained layer in the DFT code, 2 runs (20 atoms): 43 to 46 s each on 16 vCPUs (AMD EPYC, Intel Xeon).", "r²SCAN bands and permittivity of a strained layer in the DFT code, 2 runs (20 atoms): 166 to 186 s each on 16 vCPUs (AMD EPYC).", "r²SCAN, HSE06, dielectric-dependent hybrid and spin–orbit levels of a strained layer in the DFT code, 2 runs (20 atoms): 38 to 80 s each on 16 vCPUs (AMD EPYC).", "r²SCAN relaxation of the superlattice (120 atoms): 81 s on 16 vCPUs (AMD EPYC)."]}